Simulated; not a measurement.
{"formula": "CsYHgSe3", "space_group": "Cmcm", "property": "each d shell's own U and V, and the gap and moments with them", "method": {"name": "linear response for U and V in r²SCAN, starting from the crystal as relaxed in r²SCAN+rVV10", "program": "dft", "settings": {"element": "Y"}, "run_in": "r²SCAN+U+V", "as_run": ["The DFT code calculated U and V by linear response in r²SCAN, without spin and with no atom moved, and repeated that until they were self-consistent."], "by_quantity": ["band gap: r²SCAN with its own U and V"], "in_general": "U, the repulsion within a d shell, and V, that with the ligands' p shells, come from their occupations' response to shifted levels, self-consistently in r²SCAN, on the ground state's structure and magnetic order. A U belongs to its functional and orbitals, here the 2+ ions'. Gaps missed measured ones by 0.4 eV on average in chlorides, bromides and chalcogenides, and 1 in oxides. MnF₂'s is over 3 eV too narrow. The DFT code calculates the states, their responses and each U and V. Our own scripts take means, gaps and orbitals' shares from its outputs, and the middle of any V that it gives only as a range.", "caveats": ["U and V are calculated, but the orbitals on which they act were chosen here partly for giving gaps nearer to some measured ones, perhaps including this crystal's."]}, "notes": ["The DFT code calculated U and V by linear response in r²SCAN, without spin and with no atom moved, and repeated that until they were self-consistent."], "values": {"mean_U_by_linear_response_in_r²SCAN_in_eV": 2.45, "mean_V_to_the_ligands_by_linear_response_in_r²SCAN_in_eV": 0.34, "band_gap_by_r²SCAN+U+V_in_eV": 1.88, "band_gap_by_r²SCAN+U_with_its_own_U_and_no_V_in_eV": 1.89, "largest_moment_of_an_atom_by_r²SCAN+U+V_in_μB": 0}, "structure": {"cell": {"a": 4.237, "b": 15.836, "c": 11.044}, "sites": [["Cs", "4c", 0, 0.2563, 0.25], ["Y", "4a", 0, 0, 0], ["Hg", "4c", 0, 0.549, 0.25], ["Se", "4c", 0, 0.9401, 0.25], ["Se", "8f", 0, 0.3777, 0.5401]], "relaxed_in": "r²SCAN+rVV10", "starting_structure": "a measured one from the Crystallography Open Database"}, "notes_on_the_results": {"notes": ["U: Y 2.45 eV. V: Y–Se 0.33 to 0.36 eV at 2.91 Å.", "Raising the d levels of one Y atom drives electrons out of its shell at 0.261 per eV with the potential held, and at 0.162 once the other electrons have responded. U is roughly the difference of those two rates' reciprocals.", "Occupations of the natural d orbitals, out of 1: Y, 1.26 electrons, 0.22, 0.20, 0.07 × 3 of each spin.", "Band gap: U and V give 1.88 eV, the same U alone gives 1.89 eV, and plain r²SCAN gives 1.87 eV.", "Within 0.3 eV of the k-mesh's band edges, the valence band is 93% Se p, and the conduction band 29% Se p and 70% other orbitals. Here d is counted on the 2+ ions' orbitals, and the other orbitals are all the rest, such as s bands and the other cations' empty shells."]}, "run_times": {"this_calculation": ["r²SCAN+U+V self-consistent Hubbard parameters by DFPT with ground states and bands (12 atoms, 6 k-points, 6-point q-mesh): 4.3 min on 16 vCPUs (Intel Xeon)."]}}